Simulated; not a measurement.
{"formula": "Rb2MnCl6", "space_group": "Fm-3m", "property": "altermagnetism and spin splitting", "method": {"name": "r²SCAN+U+rVV10 (U = 1.7 eV on Mn)", "program": "dft", "known_error": "Its classing of a given order agreed with a second analysis for all 137 antiferromagnets in our tests, so it is as sure as the calculated order and structure."}, "notes": ["The remaining notes are on the crystal's structure and ground state.", "In our tests on five chlorides and bromides, the gap in r²SCAN with a U was up to 1.5 eV too narrow.", "r²SCAN+U+rVV10 can choose the wrong magnetic order, or give one to a crystal that really has none."], "values": {"is_altermagnet": false, "largest_spin_moment_within_a_sphere_μB": 3.16}, "structure": {"cell": {"a": 9.758}, "sites": [["Rb", "8c", 0.25, 0.25, 0.25], ["Mn", "4a", 0, 0, 0], ["Cl", "24e", 0.235, 0, 0]], "relaxed_in": "r²SCAN+U+rVV10 (U = 1.7 eV on Mn)", "starting_structure": "a measured one from the Crystallography Open Database"}, "ground_state": {"method": "r²SCAN+U+rVV10", "program": "dft", "energy_above_hull_meV_per_atom": 0, "magnetic_order": "antiferromagnetic"}, "notes_on_the_results": {"notes": ["In the calculated order, spins are opposed in 2/3 of the Mn–Mn pairs at 6.90 Å and in none at 9.76 Å. The real crystal's pattern can be another.", "It isn't an altermagnet, since a translation takes one spin's atoms to the other's, which makes the two spins' bands the same at every k-point. None of the orders that were searched is one."]}}